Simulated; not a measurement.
{"formula": "Li8TaNb7O24", "space_group": "R3", "property": "thermal expansion", "method": {"name": "the quasi-harmonic approximation to first order (Grüneisen's relation), by finite displacements in r²SCAN", "program": "The DFT code for the forces and stresses, with our own scripts for the phonons and their sums", "known_error": "In our test of r²SCAN on 31 insulators without moments, mostly simple and all bonded in three dimensions, the mean coefficient near 300 K was typically 9% from the measured one, and nine in ten were within 20%, while the seven whose axes were compared, all uniaxial, were typically 1 × 10⁻⁶/K off along an axis and 4 at worst, which a crystal that expands more may exceed."}, "notes": ["The phonons are frozen waves at one special wavevector, in a supercell of 80 atoms, with the crystal pulled and pushed by up to 0.8%.", "The modes and the stiffness are kept as at 0 K, so above 300 K a real crystal's coefficient usually rises further than these do.", "The full quasi-harmonic approximation, which lets the crystal soften as it swells, tends to overshoot in insulators. Here the full approximation takes each frequency as a straight line in the strain. In our test on seven cubic crystals, a fifth to a third of its rise over the first-order value came from that simplification.", "The listed modes are at the volume of 0 K, and their Grüneisen parameters are for pressure from all sides. A single mode's is less sure than a group's, above all at a low frequency.", "Left out are defects, melting and other changes of phase, and any anharmonicity beyond the modes' shift with strain.", "A mean coefficient is over the directions, and at one temperature unless a range is named. The bulk moduli are Reuss's bound. Those at 0 and 300 K are the static lattice's at those temperatures' volumes, so they have only the softening that comes from swelling. The modes are grouped by frequency, and their Grüneisen parameters are weighted by heat capacity. Those, the thermal pressures and any compliances are at the volume of 0 K with zero-point motion, and the mean coefficient is the thermal pressure over three times the modulus there.", "Wavevectors q are in the reciprocal axes of the conventional cell.", "The values leave out spin–orbit coupling.", "The remaining notes are on the crystal's structure and ground state.", "In a wide-gap oxide of Ti, V, Nb, Ta, Mo or W, the gap in r²SCAN is typically 0 to 15% below the measured edge of absorption, by our tests."], "caution": "Some of these results are doubtful; see the notes after them.", "values": {"mean_linear_expansion_at_300_K_1e-6_per_K": 11.9, "expansion_by_axis_at_300_K_1e-6_per_K": {"a": 16.0, "b": 16.0, "c": 3.8}, "thermal_pressure_by_axis_at_300_K_MPa_per_K": {"a": 4.4, "b": 4.4, "c": 3.0}, "compliances_at_0_K_per_TPa": {"S11 + S12": 4.52, "S13": -1.25, "S33": 4.88}, "mean_linear_expansion_by_temperature_1e-6_per_K": {"100 K": null, "200 K": 9.4, "300 K": 11.9, "400 K": 13.1, "500 K": 13.7, "700 K": 14.3, "1000 K": 14.6, "1300 K": null}, "mean_linear_expansion_from_300_to_1000_K_1e-6_per_K": 13.9, "fully_quasi_harmonic_expansion_at_300_K_1e-6_per_K": 12.7, "mean_gruneisen_parameter_at_300_K": 1.35, "mean_frequency_by_third_of_the_modes_cm-1": {"lowest": 183, "middle": 330, "highest": 594}, "gruneisen_parameter_by_third_of_the_modes": {"lowest": 0.9, "middle": 2.2, "highest": 0.8}, "part_of_mean_expansion_by_third_of_the_modes_1e-6_per_K": {"lowest": 3.2, "middle": 7.0, "highest": 1.7}, "thermal_pressure_at_300_K_MPa_per_K": 4.0, "zero_point_swelling_percent_of_volume": 1.09, "volume_at_300_K_Å3_per_atom": 10.74, "density_at_300_K_g_per_cm3": 4.91, "static_bulk_modulus_GPa": 118, "bulk_modulus_at_0_K_GPa": 112, "bulk_modulus_at_300_K_GPa": 109, "heat_capacity_at_constant_pressure_at_300_K_J_per_K_mol_atoms": 19.3, "specific_heat_at_300_K_J_per_g_K": 0.607, "calculated_wavevectors": [{"at": "q = (1/2, 0, 1/2)", "modes_as_cm-1_and_gruneisen_parameter": [[70, 0.4], [72, 0.5], [78, 0.4], [80, 0.5], [108, -0.2], [109, -0.3], [117, -0.1], [119, -0.4], [127, 0.5], [146, 1.1], [147, 1.0], [150, 0.8], [151, 0.7], [153, 0.8], [158, 0.6], [160, 0.6], [175, 1.0], [179, 1.26], [184, 0.54], [187, 0.68], [190, 0.58], [190, 0.57], [202, 0.58], [207, 0.6], [213, 1.3], [214, 1.28], [221, 1.1], [224, 1.1], [233, 1.46], [234, 1.61], [235, 1.48], [236, 1.47], [252, 0.74], [255, 0.66], [257, 1.92], [259, 2.02], [260, 1.87], [261, 1.95], [262, 1.88], [262, 1.97], [274, 1.88], [274, 1.94], [275, 2.05], [276, 1.77], [277, 1.91], [280, 1.27], [290, 1.48], [293, 1.5], [294, 1.56], [295, 1.5], [303, 2.09], [304, 2.06], [305, 1.97], [305, 2.13], [309, 1.84], [312, 1.69], [329, 2.92], [330, 1.46], [331, 1.47], [332, 2.78], [332, 3.02], [333, 2.91], [344, 3.5], [345, 3.58], [348, 3.14], [350, 3.09], [354, 2.62], [354, 2.76], [355, 2.56], [355, 2.78], [356, 2.81], [358, 2.76], [364, 3.29], [366, 3.28], [377, 1.7], [377, 1.97], [381, 1.66], [382, 1.97], [382, 1.79], [386, 1.78], [403, 1.33], [403, 1.35], [406, 1.29], [407, 1.32], [415, 0.96], [417, 1.04], [419, 0.96], [423, 1.02], [445, 0.86], [450, 0.86], [455, 1.06], [455, 1.1], [457, 1.11], [459, 1.1], [466, 1.19], [469, 1.16], [563, 0.72], [565, 0.59], [571, 0.66], [574, 0.48], [575, 0.62], [576, 0.6], [598, 0.27], [603, 0.23], [627, 0.53], [630, 0.49], [656, 0.47], [659, 0.48], [660, 0.48], [668, 0.42], [679, 0.47], [684, 0.42], [851, 0.46], [856, 0.45], [860, 0.41], [861, 0.43], [862, 0.41], [864, 0.43], [878, 0.4], [881, 0.42]]}]}, "structure": {"cell": {"a": 10.274, "c": 13.874}, "sites": [["Li", "3a", 0, 0, 0], ["Li", "3a", 0, 0, 0.4978], ["Li", "9b", 0.0001, 0.4999, 0.4984], ["Li", "9b", 0.1666, 0.8326, 0.3323], ["Ta", "3a", 0, 0, 0.7836], ["Nb", "3a", 0, 0, 0.2802], ["Nb", "9b", 0.0021, 0.5017, 0.281], ["Nb", "9b", 0.1666, 0.8334, 0.1135], ["O", "9b", 0.0222, 0.1717, 0.2171], ["O", "9b", 0.022, 0.3508, 0.7168], ["O", "9b", 0.0225, 0.6721, 0.2174], ["O", "9b", 0.0237, 0.8515, 0.7173], ["O", "9b", 0.1494, 0.4777, 0.217], ["O", "9b", 0.1497, 0.6719, 0.7173], ["O", "9b", 0.1616, 0.0185, 0.8834], ["O", "9b", 0.1615, 0.1445, 0.3839]], "relaxed_in": "r²SCAN", "starting_structure": "an ordered model of a disordered alloy, made by putting other elements into a structure from the Materials Project or the Crystallography Open Database and relaxing it with the learned potential PET-OMat"}, "ground_state": {"method": "r²SCAN", "program": "dft", "energy_above_hull_meV_per_atom": 0, "magnetic_order": "none"}, "notes_on_the_results": {"notes": ["As a check, another set that samples the zone more coarsely (one special wavevector, in a supercell of 80 atoms) gives a mean coefficient of 13.1 × 10⁻⁶/K and a mean Grüneisen parameter of 1.49. Along an axis the two sets' coefficients differ by up to 2.9 × 10⁻⁶/K. Both sets were chosen from the lattice alone, since none of the learned potentials could guide the choice.", "By 1300 K its length along an axis has changed by over 1.7%, beyond which this first-order theory isn't trusted. At face value, and if the crystal stays solid, its mean coefficient is 14.8 × 10⁻⁶/K at 1300 K, which isn't counted as a result.", "At 100 K these wavevectors give a mean coefficient of 3.6 × 10⁻⁶/K, which may be far off and isn't counted as a result, since they stand poorly for the lowest modes.", "In the coarser set of wavevectors, the Grüneisen parameters of the groups of modes differ by up to 0.37, and their mean frequencies by up to 1%.", "Modes with a negative Grüneisen parameter cancel under 1% of what the rest adds to the mean coefficient. In the coarser set that share is 0%.", "In DFT the crystal has no imaginary mode at the wavevectors that were calculated for these numbers, at the volume that it has at rest. But in the learned potentials PET-OMAD, PET-MAD and PET-OMat, which relax the structure in place of DFT, the crystal has imaginary modes of 54i, 60i and 51i cm⁻¹ at rest or under a slight strain. None of the distortions that DFT tried, frozen in with nothing relaxed, lowers its energy noticeably. If it has a very soft mode after all, so few wavevectors miss what that adds.", "A separate calculation of its harmonic spectrum, by frozen waves, found no imaginary mode at its own wavevectors."]}, "run_times": {"this_property": ["The learned potential PET-OMAD, relaxation, and quasi-harmonic phonons in supercells (40-atom unit cell): 4.7 min on 16 vCPUs (AMD EPYC).", "The learned potential PET-MAD, relaxation, and quasi-harmonic phonons in supercells (40-atom unit cell): 5.9 min on 16 vCPUs (AMD EPYC).", "The learned potential PET-OMat, relaxation, and quasi-harmonic phonons in supercells (40-atom unit cell): 5.1 min on 16 vCPUs (AMD EPYC).", "The learned potential PET-MAD, search for soft phonons and shears in small supercells, with nothing relaxed (40-atom unit cell, 4 irreducible q-points): 4.4 min on 4 vCPUs (AMD EPYC).", "The learned potential PET-OMat, search for soft phonons and shears in small supercells, with nothing relaxed (40-atom unit cell, 4 irreducible q-points): 3.3 min on 4 vCPUs (AMD EPYC).", "r²SCAN single point, 733 runs: from 11 s (40 atoms, 54 k-points) to 96 s (80 atoms, 18 k-points) on 16 vCPUs (AMD EPYC), summing to 7.4 h.", "Together these used 123 vCPU-hours."]}}